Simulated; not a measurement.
{"formula": "Cs2O2", "space_group": "Immm", "property": "relaxed structure and formation energy", "method": {"name": "r²SCAN+rVV10", "program": "dft", "known_error": "On compounds with a large volume per atom in our tests, it missed measured formation enthalpies by 0.06 eV per atom and volumes by 1.7% on average. Its competing phases and elements may have used one too. Put on one zero, their energies agreed within 0.13 meV per atom in nine of ten, but about one magnetic run in fifty ended in another state."}, "notes": ["A learned potential took the relaxation's first steps, and DFT finished it. No distortion of lower symmetry was looked for, except any that an order of spins or orbitals brings, so the crystal may be unstable against one.", "The hull is built from a list of measured and predicted phases of these elements, in the same method. Most of those were relaxed by a learned potential and then loosely by DFT, which in a few left the potential's cell as it was.", "The formation energy is relative to bcc Cs and O₂ molecules.", "The gap in r²SCAN+rVV10 is typically 20 to 30% too narrow, by our tests."], "values": {"formation_energy_eV_per_atom": -1.225, "energy_above_hull_meV_per_atom": 0, "cohesive_energy_eV_per_atom": 3.04, "band_gap_eV": 2.08, "gap_is_direct": false, "least_direct_gap_eV": 2.15, "density_g_per_cm3": 4.86, "volume_Å3_per_atom": 25.43, "magnetic_order": "none", "dimensions_of_bonding": 3, "is_polar": false, "nearest_neighbours_Å": {"O–O": 1.49, "Cs–O": 2.92}, "neighbours": {"Cs": "6 O (4 at 2.92 and 2 at 3.09 Å)", "O": "1 O at 1.49 Å and 6 Cs (4 at 2.92 and 2 at 3.09 Å)"}, "shortest_distances_of_other_pairs_Å": {"Cs–Cs": 3.72}, "lowest_mixture_of_other_formulas": [{"formula": "Cs4(O2)3", "space_group": "I-43d", "share_of_atoms": 0.625, "formation_energy_eV_per_atom": -1.102, "structure_is_from": "the Materials Project"}, {"formula": "Cs2O", "space_group": "R-3m", "share_of_atoms": 0.375, "formation_energy_eV_per_atom": -1.195, "structure_is_from": "the Materials Project"}], "energy_above_that_mixture_meV_per_atom": -88}, "measured": ["Measured at an unlisted temperature: a = 4.322 Å, b = 6.430 Å and c = 7.517 Å (Wyckoff, Crystal Structures, volume 1, 1963; COD 9008991). The relaxed volume is 2.6% smaller. In the measured cell, the relaxed fractional coordinates put every atom within 0.02 Å of its measured place.", "The measured highest Raman-active phonon that isn't an LO mode is 742 cm⁻¹, by Raman scattering (Livneh et al., Journal of Raman Spectroscopy, 2002).", "Measured: density 4.74 g/cm³ (powder, X-ray density).", "Measured: formation enthalpy -120.5 kcal/mol, or -1.306 eV/atom.", "Measured: formation enthalpy -497.87 kJ/mol (298.15 K).", "Measured: formation enthalpy -120.5 kcal/mol.", "Measured: volume 26.11 Å³/atom (diffraction)."], "structure": {"cell": {"a": 4.258, "b": 6.384, "c": 7.483}, "sites": [["Cs", "4i", 0, 0, 0.2517], ["O", "4g", 0, 0.383, 0]], "relaxed_in": "r²SCAN+rVV10", "before_relaxation": {"source": "a measured one from the Crystallography Open Database", "space_group": "Immm", "cell": {"a": 4.322, "b": 6.43, "c": 7.517}, "sites": [["Cs", "4i", 0, 0, 0.25], ["O", "4g", 0, 0.38, 0]]}}, "notes_on_the_results": {"notes": ["Another structure of this formula, one built by analogy with a form of KO, in space group Cmce, lies 13 meV per atom above the crystal.", "The relaxed crystal is itself among the listed phases, one from the Materials Project, and the Materials Project or the COD lists a sample in its space group.", "No moments survive from a start with parallel spins.", "The band gap is indirect, from Γ to a point near k = (0, 0.2, 0). At their nearest, the two edges' k-points lie 0.20 Å⁻¹ apart. The least direct gap lies at a point near k = (0, 0.13, 0). Here k is in the reciprocal axes of the conventional cell."]}, "run_times": {"relaxation_and_ground_state": ["r²SCAN+rVV10 single point, 2 runs (4 atoms): 6 s (96 k-points, spin-polarised) and 7 s (360 k-points) on 4 vCPUs (AMD EPYC).", "r²SCAN+rVV10 relaxation (4 atoms, 96 k-points, 5 steps): 7 s on 4 vCPUs (AMD EPYC).", "r²SCAN+rVV10 single point with band energies, 3 runs (4 atoms, 96 k-points): from 4 s (bands at 9 k-points) to 6 s (bands at 126 k-points) on 4 vCPUs (AMD EPYC), summing to 15 s.", "Together these used 2.3 vCPU-minutes."]}}